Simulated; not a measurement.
{"formula": "LaFe9Al4", "space_group": "I4/mcm", "property": "plasma frequency and Fermi velocity", "method": {"name": "r²SCAN", "program": "The DFT code and BoltzTraP2 26.3.1", "known_error": "In our tests on 28 metals, its plasma frequencies missed the measured ones by 13% in the median and were mostly too high, most of all in the magnets Fe and FeSn, at 1.7 and 2.6 times the measured."}, "notes": ["BoltzTraP2 interpolated the bands from 6780 irreducible k-points. The sums over the Fermi surface are at 300 K, without spin–orbit coupling. The plasma frequency is Drude's, unscreened. All electrons are taken to have one mean free path λ, which isn't calculated. Correlations that make electrons heavier are left out.", "These are the figures of the magnetic order that is given, and can change much with that order.", "The remaining notes are on the crystal's structure and ground state.", "r²SCAN puts the magnetic metals Cr, Fe and Co too low in energy beside many of their compounds, so one that has been made can seem unstable, most of all where that element is among its competing phases.", "r²SCAN can give a metal moments that are too large, or that the real one lacks, and can choose the wrong order."], "values": {"plasma_frequency_eV": 3.1, "rms_fermi_velocity_1e5_m_per_s": 2.96, "resistivity_times_mean_free_path_1e-16_ohm_m2": 18.3, "lowest_plasma_frequency_eV": 2.72, "highest_plasma_frequency_eV": 3.75, "resistivity_times_mean_free_path_along_best_axis_1e-16_ohm_m2": 12.3, "resistivity_times_mean_free_path_along_worst_axis_1e-16_ohm_m2": 24.3, "spin_polarisation_of_current_percent": 68}, "structure": {"cell": {"a": 8.283, "c": 11.811}, "sites": [["La", "4a", 0, 0, 0.25], ["Fe", "4d", 0, 0.5, 0], ["Fe", "16k", 0.0601, 0.206, 0], ["Fe", "16l", 0.1085, 0.6085, 0.3255], ["Al", "16l", 0.1832, 0.6832, 0.1221]], "relaxed_in": "r²SCAN", "starting_structure": "a calculated one from the Alexandria database"}, "ground_state": {"method": "r²SCAN", "program": "dft", "energy_above_hull_meV_per_atom": 55, "magnetic_order": "ferromagnetic"}, "notes_on_the_results": {"notes": ["The plasma frequency is 2.72 eV in the ab plane and 3.75 along c, with a root mean square of 3.10.", "The resistivity times λ is 24.3 × 10⁻¹⁶ Ω m² in the ab plane and 12.3 along c, with a harmonic mean of 18.3.", "The mean plasma frequency is 2.84 eV for the majority spin and 1.24 eV for the minority spin, which add in squares. In these sums the two spins have 0.24 and 0.37 states per eV and atom, with root-mean-square velocities of 4.34 and 1.52 × 10⁵ m/s. With one relaxation time, the current's spin polarisation is 68%, in favour of the majority spin."]}, "run_times": {"this_property": ["r²SCAN single point with band energies, 68 runs (28 atoms, 6×6×6 k-mesh, spin-polarised): from 44 s (bands at 27 k-points) to 5.0 min (bands at 160 k-points) on 16 vCPUs, summing to 2.9 h.", "BoltzTraP2, band interpolation and Boltzmann transport, 6 runs (28 atoms): from 4 s (24 bands, 27 irreducible k-points) to 51 s (25 bands, 2,393 irreducible k-points) on 4 vCPUs (AMD EPYC), summing to 86 s.", "BoltzTraP2, band interpolation and Boltzmann transport (28 atoms, 25 bands, 6,780 irreducible k-points): 4.3 min on 32 vCPUs (AMD EPYC).", "Together these used 49 vCPU-hours."]}}